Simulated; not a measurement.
{"material": "amorphous Al₅₇Si₂₅Mg₁₈ oxide", "nominal_atomic_percent": {"Al": 22.49, "Mg": 7.1, "O": 60.55, "Si": 9.86}, "how_its_cells_were_made": "The learned potential PET-MAD-S 1.6 cooled 6 melts of about 98 atoms (starting temperature 3500 to 4300 K) at 76 to 95 K/ps, with its pressure corrected to DFT's, to 45% of their starting temperature, and then to 300 K in a few ps. VASP, in r²SCAN+rVV10 without spin, then relaxed each glass's atoms and volume at 0 K. Springs kept the hot anions from pairing. So fast a quench leaves more disorder than a real glass has, and the composition may really crystallise or unmix.", "cell": "Number 2 of 6. One cell's values scatter about the glass's.", "atoms_in_the_cell": {"Al": 22, "Mg": 7, "O": 60, "Si": 10}, "structure": {"method": "A learned potential's quench, last relaxed in r²SCAN+rVV10 by our DFT code.", "cubic_cell_side_angstrom": 10.418, "positions_angstrom": {"Al": [[10.38, 0.73, 7.38], [9.41, 5.37, 7.54], [8.58, 2.59, 2.42], [3.59, 1.57, 0.93], [2.89, 10.41, 6.7], [7.84, 4.16, 5.42], [6.25, 3.44, 0.56], [1.54, 3.15, 2.93], [9.41, 2.85, 9.64], [0.79, 3.9, 6.03], [6.57, 0.69, 2.4], [7.52, 5.3, 2.95], [4.53, 9.41, 2.3], [6.35, 6.5, 5.95], [6.9, 4.25, 8.54], [0.51, 1.11, 4.45], [7.0, 8.4, 1.17], [2.1, 6.07, 1.28], [3.47, 7.73, 8.21], [0.38, 0.99, 1.42], [0.11, 6.54, 4.69], [4.31, 4.21, 2.12]], "Mg": [[3.18, 4.87, 4.83], [5.48, 6.32, 0.96], [2.68, 8.78, 4.96], [8.17, 6.16, 10.19], [7.87, 0.76, 10.02], [0.58, 7.51, 9.93], [5.89, 1.65, 7.81]], "O": [[2.0, 1.9, 1.67], [4.25, 10.18, 5.44], [9.53, 6.98, 8.53], [7.14, 5.7, 4.64], [9.55, 7.0, 6.09], [0.49, 3.56, 10.1], [8.75, 4.32, 1.53], [9.28, 1.78, 0.72], [6.64, 10.35, 8.67], [2.72, 3.43, 8.96], [2.3, 8.43, 9.4], [0.72, 10.18, 0.15], [7.33, 5.35, 7.09], [3.72, 5.8, 1.68], [0.55, 10.12, 2.79], [9.47, 4.29, 6.1], [0.77, 4.9, 7.77], [8.7, 4.39, 8.92], [1.11, 2.37, 7.11], [9.51, 6.02, 3.32], [7.46, 10.05, 1.28], [9.87, 6.43, 0.67], [5.22, 8.26, 1.23], [1.63, 0.13, 5.41], [5.9, 9.67, 3.48], [6.96, 2.24, 1.64], [4.46, 3.11, 0.75], [1.62, 0.21, 8.1], [10.29, 2.07, 2.9], [7.25, 2.52, 6.06], [7.35, 6.77, 1.79], [9.31, 1.49, 8.54], [2.87, 8.59, 6.84], [4.76, 5.56, 5.88], [6.89, 2.61, 9.44], [1.05, 4.8, 2.12], [8.09, 3.7, 3.75], [1.45, 7.7, 1.51], [3.24, 3.7, 3.33], [3.0, 9.07, 3.02], [3.28, 0.42, 10.1], [7.35, 8.03, 9.88], [4.77, 0.69, 1.89], [1.35, 5.4, 5.13], [6.41, 5.09, 10.06], [1.8, 5.82, 10.01], [5.69, 8.0, 5.42], [7.82, 1.15, 3.66], [3.09, 3.84, 6.54], [9.51, 1.05, 5.63], [5.99, 4.61, 2.15], [1.23, 2.79, 4.66], [3.77, 1.43, 7.4], [7.49, 8.09, 7.32], [3.62, 5.98, 8.17], [9.81, 9.44, 7.41], [5.32, 3.79, 7.82], [1.08, 7.91, 4.11], [6.9, 0.01, 5.8], [5.12, 8.17, 8.47]], "Si": [[1.4, 8.73, 2.74], [2.0, 10.04, 9.58], [5.69, 9.56, 5.11], [7.89, 1.22, 5.28], [9.92, 5.39, 1.88], [1.44, 4.46, 9.21], [4.25, 4.85, 7.26], [2.66, 2.59, 7.58], [6.59, 8.74, 8.59], [9.14, 8.03, 7.3]]}}, "density": {"method": "The volume that VASP's r²SCAN+rVV10 gave after the learned potential's quench.", "known_error": "It was 4% from the measured density (root mean square) in 45 oxide glasses and dense films.", "g_per_cm3": 2.94}, "thermal_conductivity": {"method": "Calculated by the harmonic theory of Allen and Feldman, in r²SCAN+rVV10 without spin, by our plane-wave PAW DFT code. That relaxed the cell's atoms again at its volume, to 0.003 eV/Å, and found its force constants by perturbation theory, at 500 eV and Γ. They were interpolated to 4×4×4 wavevectors, with the long-ranged forces of the Born charges. A mode's diffusivity sums its couplings to the others by the heat flux, and we gave that sum's delta function a Gaussian's standard deviation of 1.5 meV, which is four spacings of the lower half of the modes. The modes have Bose–Einstein statistics, and the structure is frozen at every temperature. Anharmonicity, the long free paths of sound waves, any electrons' heat and a film's interfaces are left out.", "known_error": "It usually reads low, and it failed its check on films. For about 55 bulk oxide glasses at room temperature, it gave a median 0.8 of the measured value, and 0.65 to 1.1 for eight in ten. About a quarter of those were measured as diffusivities, which we multiplied by our own heat capacities. For 19 oxide and nitride films the median was 0.8 too, but that range was 0.5 to 1.6, and it predicted the changes between one laboratory's films no better than assuming none. In–Zn and In–Ga–Zn oxides read 0.45 to 0.75, and no oxide of Hf or Zr could be checked. Other temperatures are nearly unchecked, and the cold values can be much lower still, as Si₃N₄'s was at 100 K.", "at_300_k_w_per_m_k": 1.3, "along_x_y_and_z_at_300_k_w_per_m_k": [1.28, 1.36, 1.27], "by_temperature_w_per_m_k": {"100 K": 0.539, "150 K": 0.824, "200 K": 1.04, "250 K": 1.19, "300 K": 1.3, "400 K": 1.45, "500 K": 1.53, "600 K": 1.58}}, "dielectric_response": {"method": "Perturbation theory in r²SCAN+rVV10 by our DFT code, on a shifted 2×2×2 mesh, with the ions' part from the harmonic modes at Γ. One soft mode can dominate that part in a cell.", "known_error": "These weren't themselves checked against measurements. In 356 oxide cells both constants were a median 2% above those of a method in VASP, whose static constant erred by about 25% against measured oxides. That one was 1.6 to 1.8 times too high for five of nine films with much La or Zr, and only 0.4 to 0.6 of the four highest measured constants, those of Nb₂O₅, SrTa₂O₆, LaLuO₃ and a bismuth borate.", "electronic_dielectric_constant": 2.65, "static_dielectric_constant": 7.77, "mean_born_charges_e": {"Al": 2.77, "Mg": 2.06, "O": -1.78, "Si": 3.12}}, "run_times": ["r²SCAN+rVV10 relaxation, perturbation theory with a field and Allen–Feldman sums in our DFT code (99 atoms): 385 s on 16 vCPUs (AMD EPYC)."]}